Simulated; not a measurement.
{"formula": "AgCoS2", "space_group": "P6_3/mmc", "property": "refractive index and optical absorption", "method": {"name": "r²SCAN by independent particles, moved to HSE06's gap, without excitons, local fields, phonons or spin–orbit coupling", "program": "dft"}, "notes": ["The onsets share the error of HSE06's gap. In our tests on eight compounds of Cr, Fe, Co or Ni without moments, HSE06's gap was always wider than the measured one, by 0.5 to 2.3 eV, about as much as it lay above plain r²SCAN's.", "Coordinates of k are in the reciprocal axes of the conventional cell.", "The remaining notes are on the crystal's structure and ground state.", "r²SCAN puts Cu's and Ag's filled d levels too high, so such a compound's gap is typically 0.6 to 1.1 eV too narrow, and can close."], "caution": "Some of these results are doubtful; see the notes after them.", "structure": {"cell": {"a": 3.348, "c": 14.136}, "sites": [["Ag", "2c", "1/3", "2/3", 0.25], ["Co", "2a", 0, 0, 0], ["S", "4f", "1/3", "2/3", 0.0813]], "relaxed_in": "r²SCAN", "starting_structure": "a calculated one from the Alexandria database"}, "values": {"refractive_index_at_long_wavelengths": 3.17, "electronic_permittivity": 10.1, "refractive_index_at_589_nm": 3.76, "refractive_index_at_589_nm_by_polarisation": {"across c": 3.72, "along c": 3.82}, "birefringence_at_long_wavelengths": 0.022, "birefringence_at_589_nm": 0.1, "abbe_number": null, "onset_of_direct_absorption_at_1_per_μm_eV": 2.31, "onset_above_band_gap_eV": 1.04, "onset_of_direct_absorption_at_10_per_μm_eV": 2.43, "direct_absorption_at_589_nm_per_μm": 0, "efficiency_of_an_ideal_solar_cell_0.5_μm_thick_by_direct_absorption_percent": 7.7}, "ground_state": {"method": "r²SCAN", "program": "dft", "energy_above_hull_meV_per_atom": 0, "magnetic_order": "none"}, "notes_on_the_results": {"notes": ["The shift to HSE06's gap, of 1.16 eV, is probably set by d or f levels. It would then be false for the other transitions, and this spectrum far from the real one.", "Every transition is moved up by 1.16 eV, which makes the least direct gap 2.27 eV, as in HSE06. The band gap in HSE06 is 1.27 eV, and without phonons nothing is absorbed between the two.", "The transition across r²SCAN's least direct gap, at a point near k = (0.27, 0, 0), is forbidden or nearly so: its Kane energy 2|p|²/m is under 0.01 eV. The first transition at that point whose mean Kane energy is 1 eV or more lies 1.67 eV higher.", "Some polarisation reaches 1 per μm at 2.28 eV, and at 2.41 eV all of them do, a spread of 0.13 eV. By axis, it is first reached at 2.41 eV across c and 2.28 eV along c.", "Up to 9 eV, the mean ε₂, smoothed, has peaks of 15 at 3.8 eV and 13 at 5.2 eV.", "The mean index rises by 0.6620 from 656 to 486 nm, for an Abbe number of 4.2, which doesn't count, since the crystal absorbs at or near those wavelengths.", "Sunlight (AM1.5G) offers 36.7 mA/cm² above the band gap of 1.27 eV, of which a film 500 nm thick on a mirror, with no reflection at its front, absorbs 8.9 by direct transitions. With only the radiative loss of a perfect absorber with that gap, a film's efficiency would be 7.7%. With so indirect a gap a real film also absorbs with a phonon's help, as silicon does, and could be far more efficient. That is as uncertain as the absorption near the edge.", "The shift exceeds the gap that it corrects, so the strength of the absorption near the edge is uncertain.", "Spin–orbit coupling, which is left out, narrows the band gap by 0.05 eV, and may move the onsets by as much.", "If this gap lies between the filled and the empty d levels of Co, HSE06 may overstate it, since in pyrite it sets such levels over 1 eV farther apart than GW does (Zhang and Jiang, 2021, Front. Chem. 9, 747972). The onsets would then be too high, and the index too low."], "on_the_method": {"known_error": "In our test on pyrite, in which so large a shift was set by d levels, this method put the edge of absorption over 1 eV too high."}}, "run_times": {"this_property": ["HSE06 single point with band energies (8 atoms, 128 k-points, bands at 4 k-points): 17 s on 16 vCPUs (AMD EPYC).", "r²SCAN single point with independent-particle optics, 2 runs (8 atoms, 363 k-points): 12 s (1 k-point for the optics, 22 empty bands) and 3.5 min (39 empty bands) on 4 vCPUs (AMD EPYC).", "Together these used 19 vCPU-minutes."]}}